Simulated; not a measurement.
{"formula": "Pt3In2", "space_group": "P6_3/mmc", "property": "Seebeck coefficient against doping and temperature", "of": {"carriers": "holes"}, "method": {"name": "Boltzmann equation at a constant relaxation time, on r²SCAN's bands with spin–orbit coupling", "program": "The DFT code and BoltzTraP2 26.3.1", "known_error": "In our tests on six undoped semimetals at 300 K, it had the wrong sign in four, and missed the measured coefficients by 9 to 177 μV/K. In later tests with the DFT code on ScAs and WSi₂, whose bands overlap by over 1 eV, it had the right signs, and missed their small coefficients by up to 7 μV/K. Our only test on a doped crystal whose bands overlap by over 0.1 eV in r²SCAN was Cu₃SbSe₄, which is really a semiconductor, and there it missed measured coefficients by up to 340 μV/K. Our checks add no k-points between the lines that a note describes, so a value can occasionally be off by several times what they show, above all where many bands cross near an edge, as in a supercell."}, "notes": ["Each mass is that of one parabolic band with as many holes and the same conductivity or Seebeck coefficient. Those are of the holes alone, and count the undoped crystal's own among them.", "The values without an axis are for grains of all orientations side by side.", "While one sign of carrier conducts, the coefficient depends on how the relaxation time changes with energy, and not on its length. The second set of values has scattering in proportion to the density of states, which in doped crystals missed measurements by more, nearly always falling short, and sometimes had the wrong sign. Among undoped semimetals it had the measured sign in CoSi, NbP, NbAs, TaAs and ScAs, but on r²SCAN's bands not in Fe₂VAl.", "Doping only moves the Fermi level in the static crystal's bands, which is crude at 10²¹ per cm³. Phonon drag and polarons are left out, and whether the crystal can be so doped or so heated isn't calculated."], "caution": "Some of these results are doubtful; see the notes after them.", "values": {"net_doping_per_cm3": [1e+18, 1e+19, 1e+20, 1e+21], "seebeck_coefficient_microvolt_per_K": {"300 K": [3, 3, 5, 16], "600 K": [0, 0, 3, 18], "900 K": [-8, -8, -5, 9]}, "seebeck_coefficient_with_scattering_by_density_of_states_microvolt_per_K": {"300 K": [-3, -3, -4, -13], "600 K": [-11, -11, -12, -21], "900 K": [-21, -21, -21, -28]}, "seebeck_coefficient_by_axis_microvolt_per_K": {"a": {"300 K": [-4, -3, -1, 10], "600 K": [-8, -8, -6, 9], "900 K": [-13, -13, -11, 2]}, "c": {"300 K": [13, 13, 15, 23], "600 K": [11, 11, 14, 28], "900 K": [-1, 0, 2, 18]}}, "conductivity_over_relaxation_time_1e18_per_ohm_m_s": {"300 K": [110, 110, 110, 130], "600 K": [110, 110, 120, 130], "900 K": [120, 120, 120, 130]}, "conductivity_over_relaxation_time_by_axis_1e18_per_ohm_m_s": {"a": {"300 K": [94, 94, 94, 100], "600 K": [100, 100, 100, 100], "900 K": [110, 110, 110, 110]}, "c": {"300 K": [130, 130, 130, 180], "600 K": [140, 140, 150, 170], "900 K": [160, 160, 160, 170]}}, "undoped_seebeck_coefficient_microvolt_per_K": {"300 K": 3, "600 K": 0, "900 K": -8}, "undoped_seebeck_coefficient_with_scattering_by_density_of_states_microvolt_per_K": {"300 K": -3, "600 K": -11, "900 K": -21}, "undoped_seebeck_coefficient_by_axis_microvolt_per_K": {"a": {"300 K": -4, "600 K": -8, "900 K": -13}, "c": {"300 K": 13, "600 K": 10, "900 K": -1}}, "undoped_conductivity_over_relaxation_time_1e18_per_ohm_m_s": {"300 K": 110, "600 K": 110, "900 K": 120}, "undoped_conductivity_over_relaxation_time_by_axis_1e18_per_ohm_m_s": {"a": {"300 K": 94, "600 K": 100, "900 K": 110}, "c": {"300 K": 130, "600 K": 140, "900 K": 160}}, "undoped_carriers_of_each_sign_per_cm3": {"300 K": 4.5e+20, "600 K": 5.5e+20, "900 K": 7e+20}, "fermi_level_below_the_valence_band_top_eV": {"300 K": [0.23, 0.23, 0.24, 0.34], "600 K": [0.23, 0.23, 0.24, 0.33], "900 K": [0.22, 0.22, 0.23, 0.31]}, "conductivity_mass_in_electron_masses": {"300 K": [0.27, 0.27, 0.27, 0.34], "600 K": [0.31, 0.31, 0.31, 0.39], "900 K": [0.38, 0.38, 0.38, 0.46]}, "seebeck_mass_in_electron_masses": {"300 K": [1.3, 1.3, 1.3, 1.4], "600 K": [1.3, 1.3, 1.3, 1.3], "900 K": [1.2, 1.2, 1.2, 1.2]}, "highest_power_factor_over_relaxation_time_1e10_W_per_m_K2_s": {"300 K": 3.1, "600 K": 4.0, "900 K": 1.1}, "doping_at_that_power_factor_per_cm3": {"300 K": 1e+21, "600 K": 1e+21, "900 K": 1e+21}, "seebeck_coefficient_at_that_power_factor_microvolt_per_K": {"300 K": 16, "600 K": 18, "900 K": 9}, "overlap_of_these_bands_eV": 0.52}, "structure": {"cell": {"a": 5.612, "c": 13.825}, "sites": [["Pt", "12k", 0.1657, 0.3314, 0.0905], ["In", "2b", 0, 0, 0.25], ["In", "2c", "1/3", "2/3", 0.25], ["In", "4f", "1/3", "2/3", 0.5823]], "relaxed_in": "r²SCAN", "starting_structure": "a calculated one from the Materials Project"}, "ground_state": {"method": "r²SCAN", "program": "dft", "energy_above_hull_meV_per_atom": 0, "magnetic_order": "none"}, "notes_on_the_results": {"notes": ["The undoped crystal's own electrons and holes change the coefficient by 10 μV/K or more up to 10²¹ per cm³ at 300 K, up to 10²¹ at 600 K and up to 10²¹ at 900 K, and the second set's often at heavier doping and lower temperature too. Those values, of which some even have their sign reversed, hang on the overlap, and on giving electrons and holes the same relaxation time.", "The bands have an overlap of 0.52 eV, against an overlap of 0.77 eV without spin–orbit coupling. A narrow gap or an overlap can change much with the method, and these results with it.", "The sums count the calculated bands' states within 1.2 eV of the band edges, with BoltzTraP2's limit on the Fermi function's argument (fd._FD_XMAX) set to 60. For the second set, our script finds the mean squared velocity at each energy in bins of 0.005 meV, on up to eight randomly shifted k-meshes.", "BoltzTraP2 interpolated the bands from 1,857 k-points that symmetry leaves distinct, and misses further points in and around the overlap by about 5 meV. The crystal's lattice planes lie up to 13.8 Å apart, so each k-point near a band edge was put on a line of 12 across the zone, at right angles to those planes. As a check, the sums were repeated with lines of half as many, and with a Fourier series that is smoother from one line to the next, and on a coarser mesh of the interpolated bands, each time with other random shifts. That changes the given tables of Seebeck coefficients and conductivities by 3% or less, with a coefficient's size taken as at least 86 μV/K and at most 500.", "If the real crystal has a gap, even HSE06 may leave it too narrow or closed, since the structure was relaxed without one, which can move the bonds that set it.", "The undoped values hang on the overlap, and the coefficient above all on the assumption that electrons and holes have the same relaxation time. At 300 K the two sets disagree even in its sign, so the bands alone don't settle it.", "The highest power factor is sought among the dopings of 10¹⁷ to 10²¹ per cm³ that give the coefficient the carriers' own sign, and leave the Fermi level within 0.5 eV of the overlap. At 300, 600 and 900 K it is still rising at one of those limits. At 300, 600 and 900 K its coefficient is under 100 μV/K in size, so the carriers' own conduction of heat would leave a poor thermoelectric."]}, "run_times": {"this_property": ["r²SCAN+SOC single point with band energies, 7 runs (20 atoms, 192 k-points): from 23 s (bands at 16 k-points) to 2.5 min (bands at 84 k-points) on 16 vCPUs, summing to 12 min.", "r²SCAN+SOC single point with band energies, 10 runs (20 atoms, 192 k-points): from 2.3 min to 12 min (both of those: bands at 126 k-points) on 16 vCPUs (Intel Xeon), summing to 47 min.", "BoltzTraP2, band interpolation and Boltzmann transport, 4 runs (20 atoms, 22 bands): from 53 s (1,605 irreducible k-points) to 2.0 min (1,857 irreducible k-points) on 4 vCPUs, summing to 5.2 min.", "Together these used 16 vCPU-hours."]}}